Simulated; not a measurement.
{"formula": "HI", "space_group": "C2/c", "property": "refractive index and optical absorption", "method": {"name": "r²SCAN+rVV10 by independent particles, moved to HSE06's gap, without excitons, local fields, phonons or spin–orbit coupling", "program": "dft", "known_error": "In our tests on three crystals of molecules or rare-gas atoms the refractive index was 6 to 9% too high, partly because their relaxed cells are denser than the measured ones."}, "notes": ["If p, d or f levels of I form a band edge, spin–orbit coupling mixes them, which can brighten a weak or forbidden transition, though not one that parity forbids, and can shrink the spread between polarisations.", "The onsets rest on HSE06's gap, which is too narrow in such crystals, and leave out excitons, which lower a real edge and so take back much of that error, or reverse it. In our two tests, that gap lay 0.3 and 0.4 eV above the measured edge of absorption.", "The remaining notes are on the crystal's structure and ground state.", "In a crystal of molecules, the gap in r²SCAN+rVV10 was typically 35 to 45% narrower than by G₀W₀ in our tests.", "With spin–orbit coupling a gap in r²SCAN+rVV10 is usually too narrow, so it needn't be nearer the real one than the gap without."], "caution": "Some of these results are doubtful; see the notes after them.", "values": {"refractive_index_at_long_wavelengths": 1.89, "electronic_permittivity": 3.56, "refractive_index_at_589_nm": 1.94, "refractive_index_at_589_nm_by_polarisation": {"perpendicular to the ab plane": 1.73, "along b": 2.04, "along a": 2.04}, "birefringence_at_long_wavelengths": 0.267, "birefringence_at_589_nm": 0.304, "abbe_number": 23, "onset_of_direct_absorption_at_1_per_μm_eV": 5.1, "onset_above_band_gap_eV": 0.87, "onset_of_direct_absorption_at_10_per_μm_eV": 5.3, "direct_absorption_at_589_nm_per_μm": 0, "efficiency_of_an_ideal_solar_cell_0.5_μm_thick_by_direct_absorption_percent": 0.0}, "structure": {"cell": {"a": 11.668, "b": 11.6, "c": 8.788, "beta": 131.62}, "sites": [["H", "8f", 0.0831, 0.1479, 0.4852], ["H", "8f", 0.1471, 0.4103, 0.4982], ["I", "8f", 0.0202, 0.2466, 0.0197], ["I", "8f", 0.2529, 0.0116, 0.9987]], "relaxed_in": "r²SCAN+rVV10", "starting_structure": "a measured one, of the deuterated compound, from the Crystallography Open Database"}, "ground_state": {"method": "r²SCAN+rVV10", "program": "dft", "energy_above_hull_meV_per_atom": 12, "magnetic_order": "none"}, "notes_on_the_results": {"notes": ["Every transition is moved up by 0.71 eV, which makes the least direct gap 4.23 eV, as in HSE06. That is also its band gap.", "The transition across r²SCAN+rVV10's least direct gap, at Γ, is forbidden or nearly so: its Kane energy 2|p|²/m is under 0.01 eV. The first transition at that point whose mean Kane energy is 1 eV or more lies 0.89 eV higher.", "Direct absorption that is under 1 per μm, but can still matter in a thick piece, begins at the least direct gap of 4.23 eV.", "Some polarisation reaches 1 per μm at 5.08 eV, and at 5.17 eV all of them do, a spread of 0.09 eV. The first polarisation lies at 12° from c and the last along b, 90° apart.", "Up to 11 eV, the mean ε₂, smoothed by 0.1 eV, has peaks of 7.7 at 5.7 eV and 5.0 at 8.5 eV.", "Spin–orbit coupling, which is left out, narrows the least direct gap by 0.24 eV, and may move the onsets by as much."]}, "run_times": {"this_property": ["HSE06 single point with band energies (16 atoms, 16 k-points, bands at 2 k-points): 18 s on 16 vCPUs (AMD EPYC).", "r²SCAN+rVV10 single point with independent-particle optics (16 atoms, 48 k-points, 152 bands, k·p interpolation between the k-points): 81 s on 4 vCPUs (AMD EPYC).", "r²SCAN+rVV10 single point with independent-particle optics (16 atoms, 48 k-points, 1 k-point for the optics, 39 empty bands): 21 s on 16 vCPUs (AMD EPYC).", "Together these used 16 vCPU-minutes."]}}